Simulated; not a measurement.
{"title": "HF breaking the Ge–Si dimer bond of (*Ge)₂(*SiH)GeF, with H₂O as the proton's relay, on Si₀.₅Ge₀.₅(100)-(2×1), with one H on each dimer atom", "sort": "cleavage of a dimer bond", "process": "chemical etching, by neutral molecules or atoms in a vacuum, with no ions, light or solvent", "equation": "(*Ge)₂(*SiH)GeF + HF(g) + H₂O(g) → (*Ge)₂GeF₂ + *SiH₂ + H₂O(g)", "notation": "A star marks an atom that is bound to the rest of the solid, a dot a dangling bond, and (g) one molecule or atom in the gas.", "surface": "Si₀.₅Ge₀.₅(100)-(2×1), with one H on each dimer atom. On the reacting Ge atom, F took the place of H.", "molecules": ["HF, hydrogen fluoride", "H₂O, water"], "series": [{"series": "A molecule breaks one of a surface atom's bonds (the etchant: HF; the surface: Si₀.₅Ge₀.₅(100)-(2×1), with one H on each dimer atom; the site: 1; the bond: to *SiH (a dimer bond); the atom's end groups: F; the atom's bonds to the solid: 3)", "what_changes": "the proton's relay", "here": "H₂O"}, {"series": "A molecule breaks one of a surface atom's bonds (the etchant: HF; the proton's relay: H₂O; the surface: Si₀.₅Ge₀.₅(100)-(2×1), with one H on each dimer atom; the site: 1; the atom's end groups: F; the atom's bonds to the solid: 3; the kind of bond: one to the solid)", "what_changes": "the bond", "here": "to *SiH (a dimer bond)"}, {"series": "A molecule breaks one of a surface atom's bonds (the etchant: HF; the proton's relay: H₂O; the atom's end groups: F; the atom's bonds to the solid: 3; the kind of bond: one to the solid)", "what_changes": "the surface and its site, and where an atom has unlike bonds the one that breaks", "here": "Si₀.₅Ge₀.₅(100)-(2×1), with one H on each dimer atom; site 1; (*Ge)₂(*SiH)GeF; bond to *SiH (a dimer bond)"}, {"series": "A molecule breaks one of a surface atom's bonds (the etchant: HF; the proton's relay: H₂O; the surface: Si₀.₅Ge₀.₅(100)-(2×1), with one H on each dimer atom; the site: 1; the atom's end groups at first: F; the kind of bond: one to the solid; the earlier steps' gas: HF)", "what_changes": "the number of earlier steps on that atom, and where an atom has unlike bonds the one that breaks", "here": "0, (*Ge)₂(*SiH)GeF, bond to *SiH (a dimer bond)"}], "method": {"slab": "The slab was cut from the bulk crystal, with 7 atomic layers and an H-capped back. The lowest 2 layers and their H are held. For this record DFT relaxed all but the 32 held atoms of the slab's 80 (Ge₂₈Si₂₈H₂₃F), in a periodic cell of 11.07 by 11.07 Å at 90° (1.22 nm²) that is 25 Å high.", "dft": "Plane-wave PAW DFT, with a cutoff of 570 eV (around which the plane waves fade out), a 2×2 mesh of k-points shifted from Γ by 0.5 and 0.5 of a step, Gaussian smearing of 0.01 eV and a dipole correction. Each gas is one molecule in a box, at the same cutoff. Structures were converged on r²SCAN+rVV10's own forces, to 0.03 eV/Å unless a doubt says otherwise, by our optimiser, in which a learned potential only chooses the next point. Each energy is then a single point with a search for lower electronic states, magnetic ones included. The values in HSE06-D3(BJ), rev-vdW-DF2, RPBE and ωB97M-V are such single points on r²SCAN+rVV10's structures, and not those methods' own minima or saddles. RPBE has no dispersion term, so can put a state that dispersion binds, as it does a large adsorbed molecule, far too high.", "search": "Paths were searched with the potential PET-MAD (PET-MAD-S 1.6, learned from r²SCAN without spin), with D3(BJ) added. From 1 choice of reacting atoms it relaxed 179 poses with the bonds half made, tried to climb from 26 of them to saddles, and drove the bonds from 16 other starts, and found 28 paths, repeats included. 5 of the lowest paths were then tried in DFT. The record gives one that runs downhill from the gas if there is one, and otherwise the lowest, preferring those without side reactions. Each saddle has a negative curvature in DFT, and was followed down on both sides. A lower path, or another reaction altogether, may exist. Any barrier between the gas and the path's start wasn't searched for in DFT. Beside those counts, a second search from 40 new starts, with another learned potential, offered DFT one further path. The lowest product was also sought by a second search, from new starts.", "zero_point_terms": "They are harmonic, from the vibrations of 13 atoms at and around the reacting bonds, with all the others held.", "warnings": "The optimiser's points go through the program's interface for dynamics, which can warn of a trajectory's energy whenever the search jumps to an unrelated structure. A real change of electronic state at a given structure shows against its single point, and is then listed as a doubt."}, "known_errors": ["Where 17 saddles from the same search were set against experiments, mostly for small molecules on silicon and metals, r²SCAN+rVV10's energy from the gas was off by 0.38 eV on average (70% of their mean size), and too low in 16. Against seven measured activation energies of eliminations from silanes, halodisilanes and germanes in the gas, r²SCAN+rVV10 with zero-point terms was off by 0.18 eV on average (8%), and missed our mark on the changes between like reactions (0.28 eV off, or about 100% of their mean size). On those molecules ωB97M-V (7%) and CCSD(T) (5%) met our marks. The highest step of one atom's removal didn't predict the measured activation energies of eight whole etches of Si and SiO₂, and missed our mark. Three of those, all by halogens or their atoms, had a stage for which no path to a stable product was found, and the other five were off by 0.8 eV on average (about 80%).", "In a random 44 steps with a whole barrier, a harder search from another seed moved that by a mean 0.04 eV (3%), and lowered no highest saddle by over 0.05 eV, but in two it found only a barrier 0.3 or 0.5 eV (5 or 48%) higher. Of eight with a partial or stray path, it lowered one by 1.05 eV (75% of those barriers' mean). Of 11 with no barrier, it gave a saddle in one. ", "Energies are electronic ones, extrapolated to no smearing, with no zero-point, thermal or entropy terms and no spin–orbit coupling. They hold for this slab and coverage, and the slab's size wasn't varied for this case."], "doubts": ["The alloy is one random arrangement, with each layer half Ge and every dimer Si–Ge, whereas Ge gathers at a real face."], "reacting_bonds": {"mechanism_searched": "The reacting Ge atom gains F, and the Si atom from which it parts gains H. The proton goes by way of H₂O, which takes it and gives up one of its own.", "site_and_mechanism": "by a relay", "bonds_to_form": ["Ge52–F81", "O83–H82", "Si49–H84"], "bonds_to_break": ["F81–H82", "O83–H84", "Ge52–Si49"]}, "outcome": "One saddle was found on the path.", "values": [{"quantity": "barrier", "definition": "The energy of the saddle less that of the adsorbed complex. The path itself starts 0.33 eV above the latter, and no barrier between those two was calculated.", "eV": {"r²SCAN+rVV10": 1.48, "HSE06-D3(BJ)": 1.57, "rev-vdW-DF2": 1.45, "RPBE": 1.77, "ωB97M-V": 1.67}, "agreement": "The slab's 4 methods with dispersion span 0.22 eV, or 15% of r²SCAN+rVV10's value.", "zero_point_term_to_add_eV": {"r²SCAN+rVV10": -0.09}}, {"quantity": "saddle's energy from the gas", "definition": "The energy of the saddle less that of the reactants apart. It's negative where the saddle lies below the gas's level.", "eV": {"r²SCAN+rVV10": 0.48, "HSE06-D3(BJ)": 0.68, "rev-vdW-DF2": 0.54, "RPBE": 1.35, "ωB97M-V": 0.75}, "agreement": "The slab's 4 methods with dispersion agree on the sign, and span 0.27 eV, or 56% of r²SCAN+rVV10's value. RPBE, without dispersion, has the same sign as r²SCAN+rVV10.", "zero_point_term_to_add_eV": {"r²SCAN+rVV10": 0.09}}, {"quantity": "reverse barrier", "definition": "The energy of the saddle less that of the path's end.", "eV": {"r²SCAN+rVV10": 1.63, "HSE06-D3(BJ)": 1.57, "rev-vdW-DF2": 1.5, "RPBE": 1.62, "ωB97M-V": 1.92}, "agreement": "The slab's 4 methods with dispersion span 0.42 eV, or 26% of r²SCAN+rVV10's value.", "zero_point_term_to_add_eV": {"r²SCAN+rVV10": 0.0}}, {"quantity": "adsorption energy", "definition": "The energy of the adsorbed complex less that of the reactants apart. It's negative where the gas binds, before it reacts. Only places near the reacting sites were searched.", "eV": {"r²SCAN+rVV10": -1.0, "HSE06-D3(BJ)": -0.89, "rev-vdW-DF2": -0.91, "RPBE": -0.42, "ωB97M-V": -0.92}, "agreement": "The slab's 4 methods with dispersion agree on the sign, and span 0.11 eV, or 11% of r²SCAN+rVV10's value. RPBE, without dispersion, has the same sign as r²SCAN+rVV10.", "zero_point_term_to_add_eV": {"r²SCAN+rVV10": 0.17}}, {"quantity": "reaction energy", "definition": "The energy of the products apart less that of the reactants apart. It's negative where the step releases energy. The surface after was relaxed from this path's end, and may not be in its lowest form.", "eV": {"r²SCAN+rVV10": -0.82, "HSE06-D3(BJ)": -0.62, "rev-vdW-DF2": -0.69, "RPBE": -0.28, "ωB97M-V": -0.85}, "agreement": "The slab's 4 methods with dispersion agree on the sign, and span 0.23 eV, or 28% of r²SCAN+rVV10's value. RPBE, without dispersion, has the same sign as r²SCAN+rVV10.", "zero_point_term_to_add_eV": {"r²SCAN+rVV10": 0.02}}, {"quantity": "reaction energy before anything leaves", "definition": "The energy of the path's end less that of the reactants apart.", "eV": {"r²SCAN+rVV10": -1.14, "HSE06-D3(BJ)": -0.89, "rev-vdW-DF2": -0.96, "RPBE": -0.26, "ωB97M-V": -1.17}, "agreement": "The slab's 4 methods with dispersion agree on the sign, and span 0.28 eV, or 25% of r²SCAN+rVV10's value. RPBE, without dispersion, has the same sign as r²SCAN+rVV10.", "zero_point_term_to_add_eV": {"r²SCAN+rVV10": 0.09}}, {"quantity": "desorption energy of what leaves", "definition": "The energy of the products apart less that of the path's end. It includes the surface's relaxation afterwards, and no barrier to it was searched for.", "eV": {"r²SCAN+rVV10": 0.32, "HSE06-D3(BJ)": 0.27, "rev-vdW-DF2": 0.27, "RPBE": -0.02, "ωB97M-V": 0.32}, "agreement": "The slab's 4 methods with dispersion agree on the sign, and span 0.05 eV, or 16% of r²SCAN+rVV10's value.", "zero_point_term_to_add_eV": {"r²SCAN+rVV10": -0.07}}], "rate_constants": {"about": "log₁₀ of rates in s⁻¹ over one saddle at one site, by harmonic transition-state theory. Each takes its method's energies, and r²SCAN+rVV10's quantum vibrations of the atoms that the zero-point terms cover, with those under 50 cm⁻¹ raised to that. The spread is that of the methods with dispersion. It isn't the whole error, since tunnelling, other paths, anharmonic motion and the other atoms' entropy are left out. None is given where a barrier is too low for the theory, or from a molecule that the method binds by under 3kT. They haven't been checked against measurements, and aren't rates of growth or etching.", "tables": [{"of": "From the adsorbed complex over the saddle. The molecule can desorb instead, so this doesn't rank gases by how readily they react.", "rates": [{"celsius": 25, "log10_per_second": {"r²SCAN+rVV10": -11.7, "HSE06-D3(BJ)": -13.1, "rev-vdW-DF2": -11.1, "RPBE": -16.6, "ωB97M-V": -14.9}, "spread_in_decades": 3.8}, {"celsius": 250, "log10_per_second": {"r²SCAN+rVV10": -1.7, "HSE06-D3(BJ)": -2.5, "rev-vdW-DF2": -1.3, "RPBE": -4.5, "ωB97M-V": -3.5}, "spread_in_decades": 2.2}, {"celsius": 600, "log10_per_second": {"r²SCAN+rVV10": 3.7, "HSE06-D3(BJ)": 3.2, "rev-vdW-DF2": 3.9, "RPBE": 2.0, "ωB97M-V": 2.6}, "spread_in_decades": 1.3}]}, {"of": "Backwards from the path's end over the saddle. The molecule can desorb instead, so this doesn't rank gases by how readily they react.", "rates": [{"celsius": 25, "log10_per_second": {"r²SCAN+rVV10": -15.8, "HSE06-D3(BJ)": -14.9, "rev-vdW-DF2": -13.6, "RPBE": null, "ωB97M-V": -20.7}, "spread_in_decades": 7.1}, {"celsius": 250, "log10_per_second": {"r²SCAN+rVV10": -4.2, "HSE06-D3(BJ)": -3.6, "rev-vdW-DF2": -2.9, "RPBE": null, "ωB97M-V": -7.0}, "spread_in_decades": 4.1}, {"celsius": 600, "log10_per_second": {"r²SCAN+rVV10": 1.9, "HSE06-D3(BJ)": null, "rev-vdW-DF2": null, "RPBE": null, "ωB97M-V": 0.3}}]}]}, "notes": ["A separate search over sites and conformers found no product of this equation alone that lies more than 0.05 eV below this path's."], "states": {"about": "All of these are r²SCAN+rVV10's, unless a key names another method. An atom's number is its place in the cell, and a bonded neighbour is any atom within about 1.3 times the sum of the covalent radii, which at a saddle can be a mere contact. Energies count from the surface before the step, with any arriving gas far away. An imaginary wavenumber is from DFT's curvature along a direction that the optimiser's model gave, so its size is a lower limit. Stiff vibrations are the harmonic ones above 1300 cm⁻¹, of the atoms around the reacting bonds alone. Bader's charges are left out where their basins were doubtful, and on a slab with covalent bonds between like atoms, where their signs can mislead. Löwdin's are on another scale, and are too positive by the electrons that their orbitals miss, as their mean shows. A slab's gap and edges are those of the whole thin slab at its k-points, surface states and underside included, so they aren't the material's own. Those points omit Γ, so they can overstate even the slab's gap, and serve only to compare states. Where a molecule has no bound empty level, its LUMO is a state of its box. The dipole is the whole cell's, and is positive where its positive end is on top.", "in_order": [{"state": "the surface before the step", "is": "a minimum", "lengths_Å": {"Ge52–Si49": 2.46}, "stiff_vibrations_per_cm": [2170], "bonded_neighbours_Å": {"Si49": "H73 1.49, Si42 2.36, Ge41 2.39, Ge52 2.46", "Ge52": "F80 1.76, Ge44 2.44, Ge45 2.45, Si49 2.46"}, "loewdin_charges_e": {"Si49": 0.17, "Ge52": 0.58, "mean of all atoms": 0.03}, "gap_eV": {"r²SCAN+rVV10": 1.64, "HSE06-D3(BJ)": 2.04}, "band_edges_from_the_vacuum_eV": {"r²SCAN+rVV10": {"highest_filled": -5.37, "lowest_empty": -3.73}, "HSE06-D3(BJ)": {"highest_filled": -5.6, "lowest_empty": -3.56}}, "dipole_e_Å": -0.21}, {"state": "the first arriving gas", "is": "a molecule of HF", "lengths_Å": {"F81–H82": 0.92}, "stiff_vibrations_per_cm": [4095], "bonded_neighbours_Å": {"F81": "H82 0.92", "H82": "F81 0.92"}, "loewdin_charges_e": {"F81": -0.46, "H82": 0.53, "mean of all atoms": 0.04}, "homo_lumo_gap_eV": {"r²SCAN+rVV10": 9.73, "HSE06-D3(BJ)": 10.74}}, {"state": "the second arriving gas", "is": "a molecule of H₂O", "lengths_Å": {"O83–H84": 0.96}, "stiff_vibrations_per_cm": [1643, 3811, 3912], "bonded_neighbours_Å": {"O83": "H84 0.96, H85 0.96", "H84": "O83 0.96"}, "loewdin_charges_e": {"O83": -0.73, "H84": 0.43, "mean of all atoms": 0.04}, "homo_lumo_gap_eV": {"r²SCAN+rVV10": 7.22, "HSE06-D3(BJ)": 7.97}}, {"state": "the adsorbed complex", "is": "a minimum off the path, the lowest that was found with the gas whole, which may lie at another site", "energy_eV": -1.0, "lengths_Å": {"O83–H82": 1.53, "F81–H82": 0.97, "O83–H84": 0.96, "H85–F80": 1.71, "F81–Ge56": 3.06}, "stiff_vibrations_per_cm": [1641, 2190, 3027, 3537, 3861], "bonded_neighbours_Å": {"Ge56": "H79 1.53, Si48 2.40, Si51 2.44, Ge41 2.45", "F80": "Ge52 1.80", "F81": "H82 0.97", "H82": "F81 0.97", "O83": "H84 0.96, H85 0.98", "H84": "O83 0.96", "H85": "O83 0.98"}, "loewdin_charges_e": {"Ge56": 0.09, "F80": -0.49, "F81": -0.5, "H82": 0.46, "O83": -0.67, "H84": 0.44, "H85": 0.42, "mean of all atoms": 0.03}, "gap_eV": {"r²SCAN+rVV10": 1.64, "HSE06-D3(BJ)": 2.03}, "dipole_e_Å": 0.18}, {"state": "the path's start", "is": "a minimum", "energy_eV": -0.67, "lengths_Å": {"Ge52–F81": 3.19, "O83–H82": 1.59, "Si49–H84": 3.58, "F81–H82": 0.96, "O83–H84": 0.96, "Ge52–Si49": 2.47}}, {"state": "the saddle", "is": "a saddle", "energy_eV": 0.48, "lengths_Å": {"Ge52–F81": 1.9, "O83–H82": 1.11, "Si49–H84": 2.24, "F81–H82": 1.24, "O83–H84": 1.01, "Ge52–Si49": 3.26}, "angles_deg": {"H82–F81–Ge52": 116, "Si49–Ge52–F81": 84, "F81–H82–O83": 169, "H84–O83–H82": 97, "O83–H84–Si49": 162, "Ge52–Si49–H84": 72}, "imaginary_wavenumber_per_cm": 204, "stiff_vibrations_per_cm": [1309, 1505, 1607, 1748, 2029, 2882, 3588], "bonded_neighbours_Å": {"Si49": "H73 1.52, Si42 2.34, Ge41 2.39", "Ge52": "F80 1.81, F81 1.90, Ge44 2.43, Ge45 2.44", "F81": "H82 1.24, Ge52 1.90", "H82": "O83 1.11, F81 1.24", "O83": "H85 0.98, H84 1.01, H82 1.11", "H84": "O83 1.01"}, "loewdin_charges_e": {"Si49": -0.18, "Ge52": 0.83, "F81": -0.44, "H82": 0.43, "O83": -0.52, "H84": 0.38, "mean of all atoms": 0.03}, "gap_eV": {"r²SCAN+rVV10": 1.63, "HSE06-D3(BJ)": 2.03}, "dipole_e_Å": 0.15}, {"state": "the path's end", "is": "a minimum", "energy_eV": -1.14, "lengths_Å": {"Ge52–F81": 1.77, "O83–H82": 0.97, "Si49–H84": 1.48, "F81–H82": 1.83, "O83–H84": 2.59, "Ge52–Si49": 4.12}, "stiff_vibrations_per_cm": [1642, 2174, 2257, 3699, 3866], "bonded_neighbours_Å": {"Si49": "H84 1.48, H73 1.49, Si42 2.35, Ge41 2.38", "Ge52": "F80 1.76, F81 1.77, Ge44 2.42, Ge45 2.44", "F81": "Ge52 1.77", "H82": "O83 0.97", "O83": "H85 0.96, H82 0.97", "H84": "Si49 1.48"}, "loewdin_charges_e": {"Si49": 0.3, "Ge52": 1.02, "F81": -0.47, "H82": 0.41, "O83": -0.73, "H84": -0.05, "mean of all atoms": 0.03}, "gap_eV": {"r²SCAN+rVV10": 1.71, "HSE06-D3(BJ)": 2.11}, "dipole_e_Å": -0.08}, {"state": "the surface after the step", "is": "a minimum", "lengths_Å": {"Ge52–F81": 1.74, "Si49–H84": 1.48, "Ge52–Si49": 4.17}, "stiff_vibrations_per_cm": [2171, 2225], "bonded_neighbours_Å": {"Si49": "H84 1.48, H73 1.49, Si42 2.35, Ge41 2.39", "Ge52": "F81 1.74, F80 1.76, Ge44 2.43, Ge45 2.43", "F81": "Ge52 1.74", "H84": "Si49 1.48"}, "loewdin_charges_e": {"Si49": 0.28, "Ge52": 1.05, "F81": -0.48, "H84": -0.03, "mean of all atoms": 0.03}, "gap_eV": {"r²SCAN+rVV10": 1.71, "HSE06-D3(BJ)": 2.11}, "band_edges_from_the_vacuum_eV": {"r²SCAN+rVV10": {"highest_filled": -5.42, "lowest_empty": -3.71}, "HSE06-D3(BJ)": {"highest_filled": -5.65, "lowest_empty": -3.54}}, "dipole_e_Å": -0.25}, {"state": "the leaving gas", "is": "a molecule of H₂O", "lengths_Å": {"O83–H82": 0.96}, "stiff_vibrations_per_cm": [1642, 3812, 3914], "bonded_neighbours_Å": {"H82": "O83 0.96", "O83": "H82 0.96, H85 0.96"}, "loewdin_charges_e": {"H82": 0.43, "O83": -0.73, "mean of all atoms": 0.04}, "homo_lumo_gap_eV": {"r²SCAN+rVV10": 7.22, "HSE06-D3(BJ)": 7.97}}]}, "structures": {"about": "Positions in Å of the reacting groups and the atoms that hold them, with the vacuum along +z. The minima and saddles are r²SCAN+rVV10's. The slab is periodic in its plane, so two bonded atoms may be printed a cell apart.", "the path's start": "Ge41 4.22 4.08 13.93; Si42 6.99 6.85 13.88; Ge44 6.82 1.41 13.91; Ge45 9.66 4.25 13.89; Si49 6.03 5.08 15.13; Ge52 7.75 3.31 15.12; H73 5.61 5.44 16.51; F80 8.16 2.76 16.74; F81 8.28 5.59 17.30; H82 7.70 6.15 17.81; O83 6.66 7.10 18.56; H84 5.80 6.94 18.17; H85 6.86 8.02 18.36", "the saddle": "Ge41 4.25 4.11 14.00; Si42 6.92 6.83 13.85; Ge44 6.75 1.34 13.89; Ge45 9.69 4.29 13.80; Si49 6.01 5.17 15.23; Ge52 8.26 2.81 15.10; H73 5.28 5.97 16.29; F80 9.52 1.55 15.39; F81 8.26 2.98 16.99; H82 8.24 4.14 17.44; O83 8.08 5.21 17.69; H84 7.37 5.40 16.99; H85 8.87 5.71 17.40", "the path's end": "Ge41 4.17 4.11 13.93; Si42 6.96 6.89 13.88; Ge44 6.78 1.33 13.90; Ge45 9.71 4.28 13.86; Si49 5.53 5.59 15.22; Ge52 8.41 2.65 15.12; H73 4.64 6.50 15.99; F80 9.63 1.47 15.61; F81 7.93 3.10 16.76; H82 8.13 4.77 17.51; O83 8.22 5.72 17.61; H84 6.29 4.75 16.18; H85 8.85 5.84 18.32"}, "run_times": ["r²SCAN+rVV10 relaxation, with the learned potential PET-MAD choosing the steps, 10 runs (80 to 85 atoms): 63 to 102 s each on 16 vCPUs (AMD EPYC, Intel Xeon).", "r²SCAN+rVV10 single point, with a search for lower electronic states, 13 runs (80 to 85 atoms): 87 to 230 s each on 16 vCPUs (AMD EPYC, Intel Xeon).", "search for the step's paths with the learned potential PET-MAD and D3(BJ) (85 atoms): 3,516 s on 16 vCPUs (AMD EPYC).", "starts for a second search with the learned potential PET-MAD and D3(BJ) (85 atoms): 300 s on 8 vCPUs (AMD EPYC).", "searches for saddles and their ends with a learned potential, and not DFT (85 atoms): 113 s on one shared H100.", "single points on a second search's paths with the learned potential PET-MAD and D3(BJ) (85 atoms): 25 s on 4 vCPUs (Intel Xeon).", "r²SCAN+rVV10 relaxation of a molecule in the DFT code, with the learned potential PET-MAD choosing the steps, 3 runs (2 to 3 atoms): 11 to 17 s each on 8 vCPUs (AMD EPYC).", "r²SCAN+rVV10 single point of a molecule in the DFT code, with a search for lower electronic states, 3 runs (2 to 3 atoms): 12 to 20 s each on 8 vCPUs (AMD EPYC).", "r²SCAN+rVV10 search for saddles and their ends in the DFT code, with the learned potential PET-MAD choosing the steps (85 atoms): 1,929 s on 16 vCPUs (AMD EPYC).", "search for the lowest product with the learned potential PET-MAD and D3(BJ), 2 runs (82 to 85 atoms): 125 to 144 s each on 16 vCPUs (Intel Xeon).", "first guesses at the step's saddles with the learned potential PET-MAD and D3(BJ) (82 atoms): 154 s on 16 vCPUs (Intel Xeon).", "relaxations with a learned potential, and not DFT (82 atoms): 28 s on one shared H100.", "checks of the proposed structures with the learned potential PET-MAD and D3(BJ) (82 atoms): 16 s on 8 vCPUs (AMD EPYC).", "rev-vdW-DF2 single point of a molecule in the DFT code, with a search for lower electronic states, 3 runs (2 to 3 atoms): 9 to 13 s each on 8 vCPUs (AMD EPYC).", "RPBE single point of a molecule in the DFT code, with a search for lower electronic states, 3 runs (2 to 3 atoms): 6 to 14 s each on 8 vCPUs (AMD EPYC).", "HSE06-D3(BJ) single point of a molecule in the DFT code, with a search for lower electronic states, 3 runs (2 to 3 atoms): 12 to 20 s each on 8 vCPUs (AMD EPYC).", "ωB97M-V single point of a molecule in the DFT code, with a search for lower electronic states, 3 runs (2 to 3 atoms): 30 to 76 s each on 8 vCPUs (AMD EPYC).", "rev-vdW-DF2 single point, with a search for lower electronic states (80 atoms): 86 s on 16 vCPUs (AMD EPYC).", "RPBE single point, with a search for lower electronic states (80 atoms): 145 s on 16 vCPUs (Intel Xeon).", "HSE06-D3(BJ) single point, with a search for lower electronic states (80 atoms): 24 s on one H200.", "ωB97M-V single point, with a search for lower electronic states (80 atoms): 56 s on one H200.", "rev-vdW-DF2 single points on 4 structures in the DFT code, with a search for lower electronic states (85 atoms): 330 s on 16 vCPUs (AMD EPYC).", "RPBE single points on 4 structures in the DFT code, with a search for lower electronic states (85 atoms): 269 s on 16 vCPUs (AMD EPYC).", "HSE06-D3(BJ) single points on 4 structures in the DFT code, with a search for lower electronic states (85 atoms): 112 s on one H200.", "ωB97M-V single points on 4 structures in the DFT code, with a search for lower electronic states (85 atoms): 234 s on one H200.", "r²SCAN+rVV10 force constants by finite differences in the DFT code, 5 runs (80 to 85 atoms): 717 to 1,403 s each on 16 vCPUs (AMD EPYC).", "r²SCAN+rVV10 force constants by finite differences in the DFT code, 3 runs (2 to 3 atoms): 25 to 36 s each on 8 vCPUs (AMD EPYC)."]}